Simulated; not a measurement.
{"formula": "Sc3AsO7", "space_group": "C222_1", "property": "Raman spectrum", "method": {"name": "harmonic modes at Γ, from force constants, Born charges and Raman tensors by perturbation theory in r²SCAN, with Placzek's formula for a powder's areas at 532 nm and 300 K, off resonance", "program": "The DFT code, with our own scripts for the modes, their symmetries and their areas", "known_error": "In our tests on 40 insulators, half of 110 measured Raman lines were met within 1.4%, and nine in ten within 7%; the line of largest area was the one that is measured strongest in 8 of 10 crystals (whose spectra we took from memory), and no efficiency was set against a measured one."}, "notes": ["Strongest means of largest area. Widths aren't calculated, and a narrow line may stand taller.", "Only a few kinds of bond are examined in naming a mode's motion, so it may also stretch others.", "Polar modes are given at their transverse frequencies, with only the Raman area that is scattered within about 15 cm⁻¹ of those. Their longitudinal and oblique waves scatter at other frequencies, and are left out of the lines, the total and the shares.", "Wavevectors q are in the reciprocal axes of the conventional cell. After ≡ comes the shortest equivalent one.", "The remaining notes are on the crystal's structure and ground state.", "The gap in r²SCAN is typically 20 to 30% too narrow, by our tests."], "caution": "Some of these results are doubtful; see the notes after them.", "values": {"lines_allowed_by_symmetry": 63, "strongest_line_cm-1": 784, "strongest_line_percent_of_area": 16, "strongest_line_efficiency_1e-9_per_cm_per_sr": 94, "total_efficiency_1e-9_per_cm_per_sr": 580, "lines": [{"frequency_cm-1": 111, "symmetry": "B1", "area_percent_of_strongest": 38, "kinetic_energy_and_motion": "Sc 79%, O 17%"}, {"frequency_cm-1": 138, "symmetry": "B3", "area_percent_of_strongest": 1, "kinetic_energy_and_motion": "Sc 86%"}, {"frequency_cm-1": 141, "symmetry": "B2", "area_percent_of_strongest": 1, "kinetic_energy_and_motion": "O 51%, Sc 40%"}, {"frequency_cm-1": 149, "symmetry": "A", "area_percent_of_strongest": 84, "kinetic_energy_and_motion": "Sc 90%"}, {"frequency_cm-1": 158, "symmetry": "B1", "area_percent_of_strongest": 6, "kinetic_energy_and_motion": "O 82%"}, {"frequency_cm-1": 178, "symmetry": "A", "area_percent_of_strongest": 5, "kinetic_energy_and_motion": "Sc 70%, O 17%"}, {"frequency_cm-1": 188, "symmetry": "B2", "area_percent_of_strongest": "<1", "kinetic_energy_and_motion": "O 59%, Sc 27%"}, {"frequency_cm-1": 200, "symmetry": "B1", "area_percent_of_strongest": 1, "kinetic_energy_and_motion": "Sc 85%"}, {"frequency_cm-1": 216, "symmetry": "B1", "area_percent_of_strongest": 2, "kinetic_energy_and_motion": "Sc 60%, As 25%, O 15%"}, {"frequency_cm-1": 221, "symmetry": "B1", "area_percent_of_strongest": 10, "kinetic_energy_and_motion": "Sc 39%, O 33%, As 28%"}, {"frequency_cm-1": 233, "symmetry": "B3", "area_percent_of_strongest": "<1", "kinetic_energy_and_motion": "Sc 69%, As 20%"}, {"frequency_cm-1": 236, "symmetry": "B1", "area_percent_of_strongest": 3, "kinetic_energy_and_motion": "Sc 49%, As 30%, O 21%"}, {"frequency_cm-1": 236, "symmetry": "A", "area_percent_of_strongest": 11, "kinetic_energy_and_motion": "O 36%, Sc 35%, As 29%"}, {"frequency_cm-1": 242, "symmetry": "A", "area_percent_of_strongest": 6, "kinetic_energy_and_motion": "Sc 66%, O 25%"}, {"frequency_cm-1": 248, "symmetry": "B1", "area_percent_of_strongest": 31, "kinetic_energy_and_motion": "O 93%"}, {"frequency_cm-1": 257, "symmetry": "B1", "area_percent_of_strongest": 5, "kinetic_energy_and_motion": "Sc 80%"}, {"frequency_cm-1": 279, "symmetry": "B3", "area_percent_of_strongest": "<1", "kinetic_energy_and_motion": "Sc 59%, O 36%"}, {"frequency_cm-1": 287, "symmetry": "B2", "area_percent_of_strongest": 1, "kinetic_energy_and_motion": "Sc 56%, O 40%"}, {"frequency_cm-1": 290, "symmetry": "B1", "area_percent_of_strongest": 2, "kinetic_energy_and_motion": "O 72%, Sc 22%"}, {"frequency_cm-1": 300, "symmetry": "B2", "area_percent_of_strongest": 3, "kinetic_energy_and_motion": "Sc 54%, O 45%"}, {"frequency_cm-1": 300, "symmetry": "B3", "area_percent_of_strongest": 20, "kinetic_energy_and_motion": "O 64%, Sc 36%"}, {"frequency_cm-1": 310, "symmetry": "B2", "area_percent_of_strongest": 3, "kinetic_energy_and_motion": "Sc 89%"}, {"frequency_cm-1": 319, "symmetry": "A", "area_percent_of_strongest": 1, "kinetic_energy_and_motion": "O 51%, Sc 49%"}, {"frequency_cm-1": 327, "symmetry": "B3", "area_percent_of_strongest": "<1", "kinetic_energy_and_motion": "O 91%"}, {"frequency_cm-1": 328, "symmetry": "B2", "area_percent_of_strongest": 2, "kinetic_energy_and_motion": "As 47%, O 44%"}, {"frequency_cm-1": 334, "symmetry": "B1", "area_percent_of_strongest": 2, "kinetic_energy_and_motion": "O 83%"}, {"frequency_cm-1": 335, "symmetry": "B3", "area_percent_of_strongest": 3, "kinetic_energy_and_motion": "O 62%, Sc 38%"}, {"frequency_cm-1": 341, "symmetry": "A", "area_percent_of_strongest": 14, "kinetic_energy_and_motion": "O 96%"}, {"frequency_cm-1": 362, "symmetry": "B2", "area_percent_of_strongest": 2, "kinetic_energy_and_motion": "Sc 39%, O 34%, As 27%"}, {"frequency_cm-1": 388, "symmetry": "A", "area_percent_of_strongest": 14, "kinetic_energy_and_motion": "O 79%, Sc 20%"}, {"frequency_cm-1": 390, "symmetry": "B2", "area_percent_of_strongest": 2, "kinetic_energy_and_motion": "O 55%, Sc 39%"}, {"frequency_cm-1": 395, "symmetry": "B1", "area_percent_of_strongest": 8, "kinetic_energy_and_motion": "O 66%, As 31%"}, {"frequency_cm-1": 396, "symmetry": "B3", "area_percent_of_strongest": 28, "kinetic_energy_and_motion": "O 97%"}, {"frequency_cm-1": 398, "symmetry": "A", "area_percent_of_strongest": 20, "kinetic_energy_and_motion": "Sc 51%, O 48%"}, {"frequency_cm-1": 415, "symmetry": "B3", "area_percent_of_strongest": 40, "kinetic_energy_and_motion": "O 94%"}, {"frequency_cm-1": 417, "symmetry": "B2", "area_percent_of_strongest": 14, "kinetic_energy_and_motion": "O 77%, Sc 22%"}, {"frequency_cm-1": 424, "symmetry": "B3", "area_percent_of_strongest": 6, "kinetic_energy_and_motion": "O 63%, Sc 19%, As 18%"}, {"frequency_cm-1": 428, "symmetry": "B1", "area_percent_of_strongest": 4, "kinetic_energy_and_motion": "O 86%"}, {"frequency_cm-1": 432, "symmetry": "A", "area_percent_of_strongest": 1, "kinetic_energy_and_motion": "O 53%, As 37%"}, {"frequency_cm-1": 435, "symmetry": "B3", "area_percent_of_strongest": 1, "kinetic_energy_and_motion": "O 86%"}, {"frequency_cm-1": 442, "symmetry": "B1", "area_percent_of_strongest": 15, "kinetic_energy_and_motion": "O 93%"}, {"frequency_cm-1": 444, "symmetry": "B2", "area_percent_of_strongest": 3, "kinetic_energy_and_motion": "Sc 55%, O 44%"}, {"frequency_cm-1": 467, "symmetry": "A", "area_percent_of_strongest": 32, "kinetic_energy_and_motion": "O 93%"}, {"frequency_cm-1": 503, "symmetry": "B2", "area_percent_of_strongest": "<1", "kinetic_energy_and_motion": "O 61%, As 31%"}, {"frequency_cm-1": 508, "symmetry": "B3", "area_percent_of_strongest": 2, "kinetic_energy_and_motion": "O 80%"}, {"frequency_cm-1": 518, "symmetry": "B1", "area_percent_of_strongest": 24, "kinetic_energy_and_motion": "O 96%"}, {"frequency_cm-1": 540, "symmetry": "B2", "area_percent_of_strongest": 1, "kinetic_energy_and_motion": "O 79%"}, {"frequency_cm-1": 541, "symmetry": "B1", "area_percent_of_strongest": 1, "kinetic_energy_and_motion": "O 100%"}, {"frequency_cm-1": 542, "symmetry": "A", "area_percent_of_strongest": 10, "kinetic_energy_and_motion": "O 99%"}, {"frequency_cm-1": 544, "symmetry": "B3", "area_percent_of_strongest": 2, "kinetic_energy_and_motion": "O 85%"}, {"frequency_cm-1": 574, "symmetry": "B2", "area_percent_of_strongest": 1, "kinetic_energy_and_motion": "O 80%"}, {"frequency_cm-1": 581, "symmetry": "B3", "area_percent_of_strongest": 1, "kinetic_energy_and_motion": "O 94%"}, {"frequency_cm-1": 594, "symmetry": "A", "area_percent_of_strongest": 9, "kinetic_energy_and_motion": "O 99%"}, {"frequency_cm-1": 609, "symmetry": "B1", "area_percent_of_strongest": 3, "kinetic_energy_and_motion": "O 90%; stretches As–O"}, {"frequency_cm-1": 645, "symmetry": "B2", "area_percent_of_strongest": 7, "kinetic_energy_and_motion": "O 95%; stretches As–O"}, {"frequency_cm-1": 668, "symmetry": "B3", "area_percent_of_strongest": 2, "kinetic_energy_and_motion": "O 99%; stretches As–O"}, {"frequency_cm-1": 688, "symmetry": "A", "area_percent_of_strongest": "<1", "kinetic_energy_and_motion": "O 95%; stretches As–O"}, {"frequency_cm-1": 711, "symmetry": "B2", "area_percent_of_strongest": "<1", "kinetic_energy_and_motion": "O 91%; stretches As–O"}, {"frequency_cm-1": 726, "symmetry": "B3", "area_percent_of_strongest": "<1", "kinetic_energy_and_motion": "O 96%; stretches As–O"}, {"frequency_cm-1": 731, "symmetry": "B1", "area_percent_of_strongest": 2, "kinetic_energy_and_motion": "O 98%; stretches As–O"}, {"frequency_cm-1": 784, "symmetry": "A", "area_percent_of_strongest": 100, "kinetic_energy_and_motion": "O 99%; stretches As–O"}, {"frequency_cm-1": 815, "symmetry": "B1", "area_percent_of_strongest": "<1", "kinetic_energy_and_motion": "O 97%; stretches As–O"}, {"frequency_cm-1": 872, "symmetry": "B3", "area_percent_of_strongest": "<1", "kinetic_energy_and_motion": "O 98%; stretches As–O"}], "optical_modes_by_where_symmetry_allows_them": {"Raman": "14A", "Raman and infrared": "18B1 + 15B2 + 16B3"}, "mean_electronic_permittivity": 4.46}, "structure": {"cell": {"a": 6.989, "b": 9.729, "c": 6.885}, "sites": [["Sc", "4a", 0.0318, 0, 0], ["Sc", "8c", 0.2326, 0.268, 0.7546], ["As", "4a", 0.5018, 0, 0], ["O", "4b", 0, 0.1285, 0.25], ["O", "4b", 0, 0.5646, 0.25], ["O", "4b", 0, 0.8576, 0.25], ["O", "8c", 0.1806, 0.3718, 0.0362], ["O", "8c", 0.1964, 0.3775, 0.4708]], "relaxed_in": "r²SCAN", "starting_structure": "a calculated one from the Alexandria database"}, "ground_state": {"method": "r²SCAN", "program": "dft", "energy_above_hull_meV_per_atom": 18, "magnetic_order": "none"}, "notes_on_the_results": {"notes": ["The line at 149 cm⁻¹ is 84% as strong as the strongest, so a small error could make them change places.", "In the vibration at 784 cm⁻¹, with the largest move of an atom taken as 0.1 Å, the first-order changes of length include 0.00 to +0.10 Å for As–O (1.78 to 1.84 Å long, and changing most at 1.78) and −0.09 to 0.00 Å for Sc–O (2.03 to 2.30 Å long, and changing most at 2.12).", "For the three strongest lines, the sites with at least 15% of the kinetic energy are: O4 (65%) and O5 (34%) in the A line at 784 cm⁻¹; Sc1 (73%) and Sc2 (17%) in the A line at 149 cm⁻¹; O4 (65%) in the B3 line at 415 cm⁻¹. An element's sites are numbered in the structure's order.", "Its harmonic spectrum, by frozen waves, has a mode of 30i cm⁻¹ at the zone-boundary point q = (1, 0, 0) ≡ (0, 1, 0), so the crystal may distort at 0 K, and all of this is for the undistorted structure."]}, "run_times": {"this_property": ["r²SCAN DFPT Γ-point phonons, permittivity and Born charges with their ground state (22 atoms, 48 k-points, further k-points of its own for the field's response): 60 s on 16 vCPUs (AMD EPYC).", "r²SCAN DFPT Raman tensors and χ⁽²⁾ with their ground state (22 atoms, 3×3×3 k-mesh, 100-point k-mesh for the density and further k-points of its own for the field's response): 4.2 min on 16 vCPUs (Intel Xeon).", "Together these used 84 vCPU-minutes."]}}